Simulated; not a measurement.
{"formula": "SrNi2Cu4", "space_group": "I4/mmm", "property": "plasma frequency and Fermi velocity", "method": {"name": "r²SCAN", "program": "The DFT code and BoltzTraP2 26.3.1", "known_error": "In our tests on 28 metals, its plasma frequencies missed the measured ones by 13% in the median and were mostly too high, most of all in the magnets Fe and FeSn, at 1.7 and 2.6 times the measured."}, "notes": ["BoltzTraP2 interpolated the bands from 195 irreducible k-points. The sums over the Fermi surface are at 300 K, without spin–orbit coupling. The plasma frequency is Drude's, unscreened. All electrons are taken to have one mean free path λ, which isn't calculated. Correlations that make electrons heavier are left out."], "structure": {"cell": {"a": 6.329, "c": 4.901}, "sites": [["Sr", "2a", 0, 0, 0], ["Ni", "4d", 0, 0.5, 0.25], ["Cu", "8h", 0.3061, 0.3061, 0]], "relaxed_in": "r²SCAN", "starting_structure": "a calculated one from the Alexandria database"}, "values": {"plasma_frequency_eV": 3.61, "rms_fermi_velocity_1e5_m_per_s": 3.56, "resistivity_times_mean_free_path_1e-16_ohm_m2": 14.3, "lowest_plasma_frequency_eV": 3.04, "highest_plasma_frequency_eV": 3.86, "resistivity_times_mean_free_path_along_best_axis_1e-16_ohm_m2": 12.3, "resistivity_times_mean_free_path_along_worst_axis_1e-16_ohm_m2": 21.0}, "ground_state": {"method": "r²SCAN", "program": "dft", "energy_above_hull_meV_per_atom": 128, "magnetic_order": "none"}, "notes_on_the_results": {"notes": ["The plasma frequency is 3.86 eV in the ab plane and 3.04 along c, with a root mean square of 3.61. On their own k-mesh, these sums have 0.55 states per eV and atom at the Fermi level.", "The resistivity times λ is 12.3 × 10⁻¹⁶ Ω m² in the ab plane and 21.0 along c, with a harmonic mean of 14.3."]}, "run_times": {"this_property": ["r²SCAN single point with band energies, 2 runs (7 atoms, 8×8×8 k-mesh): 26 s (bands at 78 k-points) and 39 s (bands at 195 k-points) on 4 vCPUs (Intel Xeon).", "r²SCAN single point with band energies (7 atoms, 8×8×8 k-mesh, bands at 320 k-points): 9 s on 16 vCPUs (AMD EPYC).", "BoltzTraP2, band interpolation and Boltzmann transport, 2 runs (7 atoms): 7 s (8 bands, 195 irreducible k-points) and 9 s (7 bands, 78 irreducible k-points) on 4 vCPUs (AMD EPYC).", "Together these used 7.8 vCPU-minutes."]}}